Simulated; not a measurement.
{"formula": "Hf6FeTe2", "space_group": "P-62m", "property": "Bader charges", "method": {"name": "r²SCAN, with Bader's analysis of the density", "program": "our DFT code", "known_error": "In our tests on over 100 crystals, our DFT code's and VASP's mean charges of an element differed by 0.01 e in the median, and by about 0.3 e at most, in perchlorates, where our DFT code's match a calculation with all the electrons."}, "notes": ["Sites are numbered by element in the order of the structure's list, and are given only where an element's atoms differ by 0.05 e or more.", "A Bader charge is not an oxidation state: in a salt it's usually smaller, and in an alloy it also counts how the atoms share the space.", "Our own script averages the atoms' charges, and gives any maximum of the density on a bond between two like atoms of a non-metal or metalloid to those atoms.", "Electrons between the atoms, as in an electride, count as an atom's unless the density has a maximum there.", "The values leave out spin–orbit coupling.", "The remaining notes are on the crystal's structure and ground state.", "r²SCAN can give a metal moments that are too large, or that the real one lacks, and can choose the wrong order."], "caution": "The crystal's structure or ground state is in some doubt; see the notes after the results.", "structure": {"cell": {"a": 7.737, "c": 3.539}, "sites": [["Hf", "3f", 0.3993, 0, 0], ["Hf", "3g", 0.7589, 0, 0.5], ["Fe", "1a", 0, 0, 0], ["Te", "2d", "1/3", "2/3", 0.5]], "relaxed_in": "r²SCAN", "starting_structure": "a calculated one from the Alexandria database"}, "values": {"mean_charges_e": {"Hf": 0.89, "Fe": -1.97, "Te": -1.69}, "charges_of_unlike_sites_e": {"Hf1": 0.86, "Hf2": 0.92}, "mean_basin_volumes_Å3": {"Hf": 17.7, "Fe": 20.1, "Te": 28.6}}, "ground_state": {"method": "r²SCAN", "program": "our DFT code", "energy_above_hull_meV_per_atom": 28, "magnetic_order": "ferromagnetic", "kind_of_order_is_decided_in_this_method": false}, "notes_on_the_results": {"notes": ["The remaining notes are on the crystal's structure and ground state.", "The magnetic order is undecided, since the lowest states are too close to rank with confidence."]}, "run_times": {"this_property": ["Our DFT code, r²SCAN single point with Bader charges (9 atoms, 768 k-points, spin-polarised): 2.9 min on 16 vCPUs (Intel Xeon)."]}}